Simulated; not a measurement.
{"formula": "Rb3TiBr7", "space_group": "Cm", "property": "orbital make-up of the electronic states", "method": {"name": "r²SCAN+rVV10, with Löwdin's projections of the states", "program": "our DFT code", "known_error": "In our tests on 61 crystals, our DFT code and VASP agreed within 0.05 eV on a centre and 1 point on a share nine times in ten, but another choice of orbitals often changes a share by 10 to 60% of itself, and typically moves a centre by 0.1 eV, or by 0.3 for an early metal's d and 0.7 for a metal's p."}, "notes": ["Our DFT code projects the states on free atoms' orbitals, made orthogonal by Löwdin's method, and our own script averages over energy, so counts and shares are approximate.", "A shell's centre is the mean energy of the middle 80% of its filled states, over all its element's atoms, and its marks are the means around their 10% and 90% points. Its count includes its share of the bonds, so a formally empty shell has one too.", "Energies are from the valence-band top, and states are counted down to −17 eV. A shell may have gaps between its marks, so its centre is a mean and needn't be a level. Weight in a distant band can pull a mark far out, and the centre too.", "The shares of the highest filled and the lowest empty state are means over any states that are degenerate with them. Those within 0.3 eV can differ, since a flatter band nearby can outweigh that state.", "The rest of the states lies in shells that aren't named, such as most elements' outer s, or in no orbital, as between the atoms. Most metals' empty p shells aren't projected on, so their neighbours' counts and shares take in part of that weight.", "These states are calculated without spin–orbit coupling, which would split Br 4p and Rb 4p.", "The remaining notes are on the crystal's structure and ground state.", "The gap of a halide in r²SCAN+rVV10 is typically 25 to 35% too narrow, by our tests."], "values": {"filled_shells": {"Rb 4p": {"electrons_per_atom": 6.0, "centre_eV": -9.48, "lower_mark_eV": -9.6, "upper_mark_eV": -9.3}, "Ti 3d": {"electrons_per_atom": 2.5, "centre_eV": null, "lower_mark_eV": null, "upper_mark_eV": -1.5}, "Br 4p": {"electrons_per_atom": 5.5, "centre_eV": -1.43, "lower_mark_eV": -2.9, "upper_mark_eV": -0.2}}, "shares_within_0.3_eV_of_the_valence_band_top_percent": {"Br 4p": 97, "Ti 3d": 1, "the rest": 2}, "shares_within_0.3_eV_of_the_conduction_band_bottom_percent": {"Ti 3d": 81, "Br 4p": 17, "the rest": 2}, "shares_of_the_highest_filled_state_percent": {"Br 4p": 98, "Ti 3d": 1, "the rest": 1}, "shares_of_the_lowest_empty_state_percent": {"Ti 3d": 85, "Br 4p": 11, "the rest": 4}}, "structure": {"cell": {"a": 9.337, "b": 10.018, "c": 8.841, "beta": 108.59}, "sites": [["Rb", "2a", 0, 0, 0], ["Rb", "4b", 0.0766, 0.2669, 0.5374], ["Ti", "2a", 0.4897, 0, 0.0536], ["Br", "2a", 0.363, 0, 0.2777], ["Br", "2a", 0.6065, 0, 0.8344], ["Br", "2a", 0.8809, 0, 0.5998], ["Br", "4b", 0.1667, 0.3232, 0.1989], ["Br", "4b", 0.3068, 0.1749, 0.9048]], "relaxed_in": "r²SCAN+rVV10", "starting_structure": "a calculated one from the Alexandria database"}, "ground_state": {"method": "r²SCAN+rVV10", "program": "our DFT code", "energy_above_hull_meV_per_atom": 84, "magnetic_order": "none"}, "notes_on_the_results": {"notes": ["Part of Ti 3d lies far down, among the s bands, which pull its lower mark down to −6.1 eV, and can pull its centre too, which comes out at −2.53 eV, so neither is given as a value.", "The highest energy at which Rb 4p holds most of the states is −9.30 eV, and the next band begins 5.65 eV above that."]}, "run_times": {"this_property": ["Our DFT code, r²SCAN+rVV10 single point with density of states (11 atoms, 48 k-points, 567-point k-mesh for the density of states): 1.9 min on 16 vCPUs (Intel Xeon)."]}}